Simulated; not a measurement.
{"formula": "Li2TiGeO5", "space_group": "P4/nmm", "property": "relaxed structure and ground state", "method": {"name": "revPBE+D3", "program": "dft", "in_general": "The crystal is relaxed with density functional theory in a plane-wave PAW code, using revPBE+D3, with spin. That is revPBE, a GGA functional, with the D3(BJ) correction for dispersion forces. DFT starts from a learned potential's guess (PET-MAD or PET-OMat) where that lies near the starting structure, and from the starting structure too where the guess goes far. A few collinear magnetic orders are tried wherever a moment survives, and the relaxation keeps the starting symmetry unless such an order lowers it. All this is at 0 K, for perfectly ordered crystals, without zero-point energy, spin–orbit coupling or a Hubbard U."}, "values": {"volume_Å3_per_atom": 10.76, "density_g_per_cm3": 3.67, "formation_energy_eV_per_atom": -2.307, "band_gap_eV": 3.66, "least_direct_gap_eV": 3.89, "magnetic_order": "none"}, "structure": {"origin_choice": 2, "cell": {"a": 6.619, "c": 4.422}, "sites": [["Li", "4d", 0, 0, 0], ["Ti", "2c", 0.25, 0.25, 0.3912], ["Ge", "2b", 0.75, 0.25, 0.5], ["O", "2c", 0.25, 0.25, 0.7772], ["O", "8i", 0.25, 0.5363, 0.2614]], "relaxed_in": "revPBE+D3", "starting_structure": "a calculated one from the Materials Project", "before_relaxation": {"space_group": "P4/nmm", "origin_choice": 2, "cell": {"a": 6.659, "c": 4.553}, "sites": [["Li", "4d", 0, 0, 0], ["Ti", "2c", 0.25, 0.25, 0.3956], ["Ge", "2b", 0.75, 0.25, 0.5], ["O", "2c", 0.25, 0.25, 0.7726], ["O", "8i", 0.25, 0.5364, 0.2685]]}}, "notes_on_the_results": {"notes": ["Relaxed Li₂TiGeO₅: space group P4/nmm, 18 atoms in the primitive cell, 10.76 Å³ per atom, 3.67 g/cm³", "Neighbours: Li has 6 O (4 at 2.03 and 2 at 2.54 Å). Ti has 5 O (1 at 1.71 and 4 at 1.98 Å) [TiO₅ square pyramid]. Ge has 4 O at 1.76 Å [GeO₄ tetrahedron]. O1 has 1 Ti at 1.71 Å and 4 Li at 2.54 Å. O2 has 1 Ge at 1.76 Å, 1 Ti at 1.98 Å and 2 Li at 2.03 Å. The shortest Li–Ti distance is 2.91 Å, Li–Ge 3.22 Å, Li–Li 3.31 Å and Ti–Ge 3.34 Å.", "Formation energy: −2.307 eV per atom, from bcc Li (space group Im-3m), ω-Ti (space group P6/mmm; revPBE+D3 puts this form 19 meV per atom lower than hcp Ti), Ge (space group Fd-3m) and O₂ molecules.", "Magnetism: no moments survive from a start with parallel spins.", "Band gap (revPBE+D3): 3.66 eV, indirect, from Γ to M. The least direct gap is 3.89 eV, at Γ."]}, "run_times": {"this_calculation": ["revPBE+D3 single point, 2 runs (18 atoms): 10 s (48 k-points, spin-polarised) and 11 s (192 k-points) on 4 vCPUs (Intel Xeon).", "revPBE+D3 relaxation (18 atoms, 48 k-points, 7 steps): 14 s on 4 vCPUs (Intel Xeon).", "revPBE+D3 single point with band energies, 3 runs (18 atoms, 48 k-points): from 5 s (bands at 6 k-points) to 12 s (bands at 60 k-points) on 4 vCPUs (Intel Xeon), summing to 24 s.", "s-dftd3, D3 dispersion energies at several volumes (18 atoms): 1 s on 4 vCPUs (AMD EPYC).", "Together these used 4.0 vCPU-minutes."]}}